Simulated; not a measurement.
{"formula": "VN", "space_group": "Fm-3m", "property": "the elastic constants, and the bulk, shear and Young's moduli", "method": {"name": "small strains, starting from the crystal as relaxed in optB88-vdW", "program": "VASP 6.6.1", "run_in": "optB88-vdW", "as_run": ["VASP strained the relaxed crystal, in optB88-vdW."], "in_general": "The cell is strained slightly along each independent direction, its atoms are relaxed, and the elastic constants are read from the stresses, in the ground state's own method and magnetic order. The moduli are Hill's means for a dense polycrystal at 0 K. They say how a perfect crystal gives at first, and nothing of when it yields or breaks. Our DFT code, VASP or ABINIT gives the forces and stresses, and our own scripts fit the constants to them. Outside our DFT code they also relax the atoms, and they correct VASP's stress for its cutoff."}, "notes": ["VASP strained the relaxed crystal, in optB88-vdW."], "structure": {"cell": {"a": 4.116}, "sites": [["V", "4a", 0, 0, 0], ["N", "4b", 0.5, 0.5, 0.5]], "relaxed_in": "optB88-vdW", "starting_structure": "a measured one from the Crystallography Open Database"}, "values": {"bulk_modulus_in_GPa": 321, "shear_modulus_in_GPa": 158, "Young's_modulus_in_GPa": 407}, "notes_on_the_results": {"notes": ["Elastic constants in GPa (atoms relaxed under strains of about 2%): C₁₁ = 619, C₁₂ = 171, C₄₄ = 124.", "A polycrystal, by Hill's mean: bulk modulus 321 GPa, shear modulus 158 GPa, Young's modulus 407 GPa, Poisson's ratio 0.29."]}, "run_times": {"this_calculation": ["The learned potential PET-OMat, finite-difference Hessian to precondition DFT's relaxation, 2 runs (2 atoms): 1 s each on 4 vCPUs (AMD EPYC).", "VASP, optB88-vdW relaxation in a fixed cell for the elastic constants, 2 runs (2 atoms, 28×28×28 k-mesh, 1 step): 97 s to 1.9 min each on 16 vCPUs.", "Together these used 56 vCPU-minutes."]}}